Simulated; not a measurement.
{"formula": "BaNiTeO6", "space_group": "P312", "property": "large polarons", "method": {"name": "r²SCAN+U (U = 2.4 eV on Ni), by Fröhlich's model and Feynman's solution of it, from the band masses, the Born charges and the vibrations at Γ", "program": "dft", "known_error": "In our tests on six simple semiconductors and halides, the electrons' coupling lay within 20% of the value that follows from measurements in five (listed by Devreese, arXiv:cond-mat/0004497) and was half of it in CuCl (whose measured phonon we took from memory), and holes, edges of d or f bands and compounds of Pb, Bi or Po weren't tested."}, "notes": ["Spin–orbit coupling is left out. Where an edge is made of the levels of Te, other than s levels, it can change that carrier's mass severalfold, and the other values change with the mass.", "Masses are in electron masses, at the polar phonons' energy from each band edge, and α is the Fröhlich coupling. The model leaves out short-range forces, which can trap a carrier whatever its α.", "Here k is in the reciprocal vectors of the cell that is given.", "The remaining notes are on the crystal's structure and ground state.", "In a compound of low-spin Fe, Co or Ni without moments, the gap in r²SCAN+U can be too wide as well as too narrow."], "structure": {"cell": {"a": 5.041, "c": 5.86}, "sites": [["Ba", "1a", 0, 0, 0], ["Ni", "1d", "1/3", "2/3", 0.5], ["Te", "1f", "2/3", "1/3", 0.5], ["O", "6l", 0.0077, 0.3851, 0.6831]], "relaxed_in": "r²SCAN+U (U = 2.4 eV on Ni)", "starting_structure": "a calculated one from the Alexandria database"}, "values": {"electron_frohlich_coupling": 3.31, "electron_polaron_binding_meV": 140, "electron_polaron_mass_m_e": 4.1, "hole_frohlich_coupling": 4.77, "hole_polaron_binding_meV": 210, "hole_polaron_mass_m_e": 19, "mean_longitudinal_polar_phonon_meV": 41}, "ground_state": {"method": "r²SCAN+U", "program": "dft", "energy_above_hull_meV_per_atom": 14, "magnetic_order": "none"}, "notes_on_the_results": {"notes": ["ε∞ is 4.67 and ε₀ is 10.5, and 1/ε∞ − 1/ε₀, as a mean over directions, is 0.122. The longitudinal polar modes that screen most lie between 13 and 87 meV. One mean stands for them only roughly.", "Electrons, at a point near k = (0.66, −0.33, 0.08): the conductivity mass is 2.0, and α uses ⟨√m⟩² = 1.9. Summed over the polar modes, α is 3.31, and with a mean phonon of 40 meV the length √(ħ/2mω) is 7.1 Å. The polaron is bound by 140 meV, and its mass is 4.1.", "Holes, at a point near k = (0.66, −0.33, 0.04): the conductivity mass is 5.4, and α uses ⟨√m⟩² = 4.1. Summed over the polar modes, α is 4.77, and with a mean phonon of 41 meV the length √(ħ/2mω) is 4.7 Å. The polaron is bound by 210 meV, and its mass is 19. So heavy a carrier, with so short a length, may really be a small polaron, which this model doesn't describe. At 0.41 Å⁻¹ from this edge the band is still within 0.05 eV of it, where even the heaviest fitted mass would put it 0.14 eV away. So the band is flatter along that way than the model takes it to be, or has another valley there, and these carriers' values are rough.", "Each band within 0.12 eV of an edge is calculated out to 0.4 Å⁻¹ from it, and interpolated smoothly between the calculated directions. The conductivity mass is from the carriers' mean squared speed in those bands, by Boltzmann's weights. Their kT is set to two fifths of the phonons' energy, so that a parabolic band's current would be carried at that energy.", "For the coupling and the range of masses, a band is taken as a parabola in each direction, which understates α and the polaron's mass where it flattens further out. Where it doesn't reach the phonons' energy, the parabola is fitted where it comes nearest to that, and is rough. In the coupling, a split-off band counts by its Boltzmann factor at 300 K, or is left out if it's over 0.04 eV away and flat in some direction. A polaron's mass is the conductivity mass times the factor that Feynman's whole solution gives for the ellipsoid that best fits its band."]}, "run_times": {"this_property": ["r²SCAN+U DFPT Γ-point phonons, permittivity and Born charges with their ground state (9 atoms, 150 k-points, 600-point k-mesh for the field's response in a reduced basis, 1,400-point k-mesh for the sum of the electric susceptibility): 12 min on 4 vCPUs (Intel Xeon 6975P-C).", "r²SCAN+U single point with band energies, 2 runs (9 atoms, 448 k-points, bands at 197 k-points): 7 to 11 s each on 16 vCPUs (AMD EPYC).", "r²SCAN+U single point with band energies, 2 runs (9 atoms, 448 k-points, bands at 1 k-point): 15 s each on 4 vCPUs (AMD EPYC).", "Together these used 56 vCPU-minutes."]}}